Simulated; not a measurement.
{"formula": "Ca3EuMn2O8", "space_group": "P4mm", "property": "relaxed structure and formation energy", "method": {"name": "r²SCAN+U (U = 1.7 eV on Mn)", "program": "dft", "known_error": "On oxides and halides with a U in our tests, it missed measured formation enthalpies by 0.03 eV per atom and volumes by 1% on average. Its competing phases and elements may have used any of our builds. Put on one zero, their energies agreed within 0.13 meV per atom in nine of ten, but about one magnetic run in fifty ended in another state."}, "notes": ["A learned potential took the relaxation's first steps, and DFT finished it. No distortion of lower symmetry was looked for, except any that an order of spins or orbitals brings, so the crystal may be unstable against one.", "The hull is built from a list of measured and predicted phases of these elements, in the same method. Most of those were relaxed by a learned potential and then loosely by DFT, which in a few left the potential's cell as it was.", "The energies of the metals with a U, and of O₂, F₂ and Cl₂, each have a shift that is fitted to measured formation enthalpies.", "The states at the Fermi level are averaged over about 0.1 eV.", "A label such as Ca1 counts that element's sites, in the structure's order.", "Our list of phases has no other structure of this formula, so none was compared.", "r²SCAN puts Eu's filled 4f levels too high, which narrows the gap of a compound of divalent Eu or closes it, and its volume can be 5% too small. It also binds trivalent Eu too weakly, by about 0.6 eV for each Eu atom beyond its usual error, in our test against measurement.", "r²SCAN+U can choose the wrong magnetic order, or give one to a crystal that really has none."], "caution": "Some of these results are doubtful; see the notes after them.", "values": {"formation_energy_eV_per_atom": -2.821, "energy_above_hull_meV_per_atom": 15, "band_gap_eV": 0.0, "states_at_fermi_level_per_eV_per_atom": 0.41, "unenhanced_sommerfeld_coefficient_mJ_per_K2_per_mol_of_atoms": 0.98, "density_g_per_cm3": 5.06, "volume_Å3_per_atom": 11.95, "magnetic_order": "ferrimagnetic", "kind_of_order_is_decided_in_this_method": false, "net_moment_μB_per_formula_unit": 0.23, "dimensions_of_bonding": 3, "is_polar": true, "nearest_neighbours_Å": {"Mn–O": 1.88, "Ca–O": 2.23, "Eu–O": 2.26}, "neighbours": {"Ca1 and Ca2": "9 O at 2.27 to 2.68 Å", "Ca3": "9 O (1 at 2.23, 4 at 2.57 and 4 at 2.67 Å)", "Eu": "9 O (1 at 2.26, 4 at 2.54 and 4 at 2.67 Å)", "Mn1 and Mn2": "6 O at 1.88 to 2.02 Å [MnO₆ octahedron]", "O1 and O3": "1 Mn at 1.89 to 1.90 Å and 5 Ca (1 at 2.23 to 2.27 and 4 at 2.67 Å)", "O2": "1 Mn at 2.02 Å, 1 Ca at 2.32 Å and 4 Eu at 2.67 Å", "O4": "1 Mn at 1.96 Å, 1 Eu at 2.26 Å and 4 Ca at 2.68 Å", "O5": "2 Mn at 1.88 Å (178° apart) and 4 Ca (2 at 2.49 and 2 at 2.52 Å)", "O6": "2 Mn at 1.88 Å (176° apart), 2 Eu at 2.54 Å and 2 Ca at 2.57 Å"}, "shortest_distances_of_other_pairs_Å": {"Ca–Mn": 3.13, "Eu–Mn": 3.2, "Ca–Ca": 3.31, "Ca–Eu": 3.45, "Eu–Eu": 3.76, "Mn–Mn": 3.76}, "lowest_mixture_of_other_formulas": [{"formula": "Ca2MnO4", "space_group": "I4_1/acd", "share_of_atoms": 0.5, "formation_energy_eV_per_atom": -2.784, "structure_is_from": "the Materials Project"}, {"formula": "EuMnO3", "space_group": "Pnma", "share_of_atoms": 0.357, "formation_energy_eV_per_atom": -2.725, "structure_is_from": "the Materials Project"}, {"formula": "CaO", "space_group": "Fm-3m", "share_of_atoms": 0.143, "formation_energy_eV_per_atom": -3.293, "structure_is_from": "the Materials Project"}], "energy_above_that_mixture_meV_per_atom": 15}, "structure": {"cell": {"a": 3.764, "c": 11.802}, "sites": [["Ca", "1a", 0, 0, 0], ["Ca", "1a", 0, 0, 0.2801], ["Ca", "1b", 0.5, 0.5, 0.49], ["Eu", "1b", 0.5, 0.5, 0.7822], ["Mn", "1a", 0, 0, 0.6322], ["Mn", "1b", 0.5, 0.5, 0.14], ["O", "1a", 0, 0, 0.4723], ["O", "1a", 0, 0, 0.803], ["O", "1b", 0.5, 0.5, 0.301], ["O", "1b", 0.5, 0.5, 0.9739], ["O", "2c", 0.5, 0, 0.1376], ["O", "2c", 0.5, 0, 0.638]], "relaxed_in": "r²SCAN+U (U = 1.7 eV on Mn)", "before_relaxation": {"source": "a calculated one, made by putting other elements into a structure from the Materials Project or the Crystallography Open Database and relaxing it with the learned potential PET-OMat", "space_group": "P4mm", "cell": {"a": 3.809, "c": 11.919}, "sites": [["Ca", "1a", 0, 0, 0], ["Ca", "1a", 0, 0, 0.2813], ["Ca", "1b", 0.5, 0.5, 0.4902], ["Eu", "1b", 0.5, 0.5, 0.7833], ["Mn", "1a", 0, 0, 0.633], ["Mn", "1b", 0.5, 0.5, 0.1407], ["O", "1a", 0, 0, 0.4719], ["O", "1a", 0, 0, 0.8046], ["O", "1b", 0.5, 0.5, 0.3025], ["O", "1b", 0.5, 0.5, 0.9738], ["O", "2c", 0.5, 0, 0.1378], ["O", "2c", 0.5, 0, 0.6396]]}}, "notes_on_the_results": {"notes": ["Through its 9 O, Ca1 shares faces with 5 Ca and 4 Mn, edges with 4 Eu, and corners with 8 Ca and 1 Mn. Through its 9 O, Ca2 shares faces with 5 Ca and 4 Mn, edges with 4 Ca, and corners with 8 Ca and 1 Mn. Through its 9 O, Ca3 shares faces with 4 Ca, 1 Eu and 4 Mn, edges with 4 Ca, and corners with 4 Ca, 4 Eu and 1 Mn. Through its 9 O, Eu shares faces with 1 Ca, 4 Eu and 4 Mn, edges with 4 Ca, and corners with 4 Ca, 4 Eu and 1 Mn. Through its 6 O, Mn1 shares faces with 4 Ca and 4 Eu, and corners with 2 Ca and 4 Mn (Mn–O–Mn 176°). Through its 6 O, Mn2 shares faces with 8 Ca, and corners with 1 Ca, 1 Eu and 4 Mn (Mn–O–Mn 178°).", "The formation energy is relative to fcc Ca, distorted bcc Eu (antiferromagnetic in r²SCAN), Mn's fitted energy and O₂'s fitted energy.", "Its Eu has a moment of about 6 μB, which marks it as trivalent, or nearly so. The real trivalent ion has no moment in its ground state, since its orbital moment, which is left out here, cancels its spin. r²SCAN+U also puts its one empty majority-spin 4f level at or just above the Fermi level, which closes any real gap or makes it far too narrow.", "The magnetic order is undecided, since the lowest states are too close to rank with confidence.", "The starting structure's symmetry leaves electrons in a partly filled degenerate level, so strains that split it were tried too, and led to this state.", "Occupations of the d shells' natural orbitals, out of 1 for each spin, with U = 1.7 eV on Mn: Mn1, majority 0.99 × 3, 0.64, 0.53 and minority 0.28, 0.25, 0.12 × 2, 0.11; Mn2, majority 1.00, 0.99 × 2, 0.58, 0.50 and minority 0.30, 0.27, 0.13 × 3.", "The electrons with a U may settle in several states, and this is the lowest that a search found in this cell.", "The crystal comes out as a metal with its U, which suits insulators: a U favours moments, and an order of charges or orbitals that would open a gap can be missed."]}, "run_times": {"relaxation_and_ground_state": ["r²SCAN+U single point, 13 runs (spin-polarised): from 53 s (14 atoms, 128 k-points, light settings) to 3.0 min (28 atoms, 64 k-points, light settings) on 4 vCPUs, summing to 22 min.", "r²SCAN+U single point, 7 runs (spin-polarised): from 59 s (28 atoms, 64 k-points, light settings) to 4.2 min (28 atoms, 400 k-points) on 16 vCPUs (Intel Xeon), summing to 16 min.", "r²SCAN+U search for the lowest filling of the orbitals, 2 runs (14 atoms, spin-polarised, light settings): 25 s (18 k-points) and 4.0 min (16 k-points) on 4 vCPUs.", "r²SCAN+U single point, 16 runs (14 atoms, spin-polarised): from 10 s (32 k-points, light settings) to 45 s (100 k-points, light settings) on 4 vCPUs, summing to 6.0 min.", "r²SCAN+U single point, 10 runs (spin-polarised): from 19 s (28 atoms, 56 k-points, light settings) to 3.4 min (28 atoms, 400 k-points) on 16 vCPUs (Intel Xeon), summing to 11 min.", "r²SCAN+U relaxation, 2 runs (spin-polarised): 85 s (28 atoms, 128 k-points, 2 steps) and 2.8 min (14 atoms, 256 k-points, 8 steps) on 16 vCPUs.", "r²SCAN+U relaxation, 10 runs (spin-polarised): from 43 s (14 atoms, 270 k-points, 8 steps) to 9.4 min (28 atoms, 400 k-points, 4 steps) on 16 vCPUs (Intel Xeon), summing to 26 min.", "r²SCAN+U single point with band energies, 2 runs (14 atoms, 784 k-points, spin-polarised): 65 s (bands at 19 k-points) and 80 s (bands at 249 k-points) on 16 vCPUs (Intel Xeon).", "Together these used 18 vCPU-hours."]}}